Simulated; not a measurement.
{"guest": "Pd", "face": "Rh(111)", "about": "Pd in place of Rh, from the face inwards. That bears on whether it gathers at the face of a growing film of Rh, or is buried in it. The face was cut from the crystal with a = 3.81 Å. In r²SCAN+rVV10 a thinner clean slab has a lower magnetic state, which isn't used.", "method": "Plane-wave PAW DFT in VASP 6.6.1, with its usual datasets at 450 eV. rev-vdW-DF2 made the structures, from the proposals of the learned potential PET-MAD. RPBE, BEEF-vdW and r²SCAN+rVV10 are single points on those, with all lengths scaled to each one's own lattice. The face is an ideal one, in a small cell with no other defect, and energies are electronic unless they say otherwise. The slab is Rh54, 10.9 Å thick with its lowest 18 atoms held, in a cell of 0.56 nm² by 24.5 Å. Its k-mesh is 3×3 for structures and 4×4 shifted for energies, which are extrapolated from a Gaussian smearing of 0.2 eV, and have a dipole correction. The slab's runs have no spin, and each state was tested for a magnet from one start in rev-vdW-DF2. Against rev-vdW-DF2's, lengths are +1.2% in RPBE, +1.2% in BEEF-vdW, -0.3% in r²SCAN+rVV10. The guest is counted from solid Pd, and the atom that it replaces from solid Rh.", "search": "One Rh atom was replaced in each of 3 of its planes. At each site, PET-MAD relaxed 32 starts up to 1.5 Å off the site, and DFT the lowest one or two that stayed within 2.4 Å of it and left the other atoms on theirs. Any structure in which whole planes of the film had slid was set aside, even if lower, since these values are for the unfaulted film. The guest may be lower between the atoms, on top of the face, or where a neighbour has filled the site, none of which is sought here, and nor is any barrier.", "known_errors": ["Our check against measurements, mostly quoted ones, had only lone atoms in pure metals, with no halogen and only two on a lattice site. It added the interstitials' zero-point energies. For the deepest H's energy against the enthalpy of solution in the bulk, in 14 cases (H), rev-vdW-DF2 was off by a mean 0.11 eV (24% of their mean size), and by 21% in the changes between them, which met our mark. The first figure is 42% in RPBE, 52% in BEEF-vdW and 23% in r²SCAN+rVV10. For the face's state against the deepest, beside the enthalpy of segregation, in 15 cases (C, S, Si and H), rev-vdW-DF2 was off by a mean 0.29 eV (23% of their mean size), and by 56% in the changes between them, which missed our mark. The first figure is 25% in RPBE, 25% in BEEF-vdW and 30% in r²SCAN+rVV10. Those on a lattice site were off by 0.70 eV (50%) and 0.75 eV (79%), against measurements that we had marked beforehand as weak.", "In random samples, the differences between a case's states and tops moved by a mean 0.01 eV (1% of their mean size) and at most 0.10 eV, in 174 cases, with two more k-points each way in rev-vdW-DF2. Lone atoms' formation energies then moved by a mean 0.01 eV (1% of their mean size) and at most 0.14 eV, in 171 cases. The Bader charges' grid wasn't tested.", "Our DFT code, a second code with its own datasets, differed on the energies between states and tops by a mean 0.02 eV (1% of their mean size) and at most 0.14 eV, in 122 cases, and in r²SCAN+rVV10 by a mean 0.02 eV (1% of their mean size) and at most 0.15 eV, in 122 cases. It didn't repeat the formation energies.", "On lattice sites, a larger slab moved those differences in rev-vdW-DF2 by a mean 0.11 eV (13% of their mean size) and at most 0.53 eV, in 18 cases, and the formation energies by a mean 0.09 eV (5% of their mean size) and at most 0.59 eV, in 20 cases.", "Between the atoms, a larger slab moved those differences in rev-vdW-DF2 by a mean 0.08 eV (4% of their mean size) and at most 0.37 eV, in 9 cases, and the formation energies by a mean 0.05 eV (4% of their mean size) and at most 0.20 eV, in 9 cases.", "With three times the starts, on the same potential, 1 of 119 states and 1 of 15 tops were new or over 0.05 eV lower."], "sites": [{"site_under_the_outermost_atoms_Å": 0.0, "the_guest_lies": "in the site", "formation_energy_eV": {"rev-vdW-DF2": -0.18, "RPBE": -0.17, "BEEF-vdW": -0.16, "r²SCAN+rVV10": -0.18, "range": "0.02 eV, 12% of their mean size", "signs": "agree"}, "energy_over_that_at_4.3_Å_eV": {"rev-vdW-DF2": -0.48, "RPBE": -0.48, "BEEF-vdW": -0.49, "r²SCAN+rVV10": -0.5, "range": "0.02 eV, 4% of their mean size", "signs": "agree"}, "in_rev-vdW-DF2": {"move_off_the_site_Å": 0.12, "height_over_the_clean_face's_outermost_atoms_Å": 0.12, "nearest_neighbours_Å": {"Rh": [2.72, 2.72, 2.72, 2.72, 2.72, 2.72, 2.76, 2.76, 2.76]}, "bader_charge_e": -0.13, "largest_move_of_a_film_atom_Å": 0.03, "it_and_its_neighbours_Å": "Pd 0.00 0.00 0.12; Rh 1.36 2.36 0.00; Rh -1.36 -2.35 0.00; Rh 2.72 0.00 0.00; Rh -2.72 0.00 0.00; Rh -1.36 2.36 0.00; Rh 1.36 -2.35 0.00; Rh 0.00 -1.55 -2.16; Rh -1.34 0.77 -2.16; Rh 1.34 0.77 -2.16"}}, {"site_under_the_outermost_atoms_Å": 2.2, "the_guest_lies": "in the site", "formation_energy_eV": {"rev-vdW-DF2": 0.31, "RPBE": 0.33, "BEEF-vdW": 0.34, "r²SCAN+rVV10": 0.34, "range": "0.03 eV, 9% of their mean size", "signs": "agree"}, "energy_over_that_at_4.3_Å_eV": {"rev-vdW-DF2": 0.02, "RPBE": 0.01, "BEEF-vdW": 0.01, "r²SCAN+rVV10": 0.01, "range": "0.01 eV, of values near zero", "signs": "too near zero to tell"}, "in_rev-vdW-DF2": {"move_off_the_site_Å": 0.01, "height_over_the_clean_face's_outermost_atoms_Å": -2.16, "nearest_neighbours_Å": {"Rh": [2.69, 2.69, 2.69, 2.7, 2.7, 2.7, 2.71, 2.71, 2.71, 2.71, 2.71, 2.71]}, "bader_charge_e": -0.05, "largest_move_of_a_film_atom_Å": 0.03, "it_and_its_neighbours_Å": "Pd 0.00 0.00 -2.16; Rh 0.00 1.57 0.03; Rh 1.36 -0.79 0.03; Rh -1.36 -0.79 0.03; Rh 1.36 0.78 -4.35; Rh -1.36 0.78 -4.35; Rh 0.00 -1.57 -4.35; Rh -1.35 2.34 -2.15; Rh 1.35 2.34 -2.15; Rh 1.35 -2.34 -2.15; Rh 2.71 0.00 -2.15; Rh -1.35 -2.34 -2.15; Rh -2.71 0.00 -2.15"}}, {"site_under_the_outermost_atoms_Å": 4.3, "the_guest_lies": "in the site", "formation_energy_eV": {"rev-vdW-DF2": 0.3, "RPBE": 0.31, "BEEF-vdW": 0.33, "r²SCAN+rVV10": 0.32, "range": "0.03 eV, 10% of their mean size", "signs": "agree"}, "in_rev-vdW-DF2": {"move_off_the_site_Å": 0.0, "height_over_the_clean_face's_outermost_atoms_Å": -4.34, "nearest_neighbours_Å": {"Rh": [2.71, 2.71, 2.71, 2.71, 2.71, 2.71, 2.71, 2.71, 2.71, 2.72, 2.72, 2.72]}, "bader_charge_e": -0.09, "largest_move_of_a_film_atom_Å": 0.03, "it_and_its_neighbours_Å": "Pd 0.00 0.00 -4.34; Rh -1.35 -0.78 -2.13; Rh 1.35 -0.78 -2.13; Rh 0.00 1.56 -2.13; Rh 2.71 0.00 -4.34; Rh 1.35 2.35 -4.34; Rh -1.35 2.35 -4.34; Rh -2.71 0.00 -4.34; Rh -1.36 -2.35 -4.34; Rh 1.36 -2.35 -4.34; Rh 1.35 0.78 -6.56; Rh 0.00 -1.56 -6.56; Rh -1.35 0.78 -6.56"}}], "run_times": ["rev-vdW-DF2 single points on a crystal at several volumes in VASP, 2 runs (1 atoms): 361 to 374 s each on 16 vCPUs (AMD EPYC).", "RPBE single points on a crystal at several volumes in VASP, 2 runs (1 atoms): 25 to 28 s each on 16 vCPUs (AMD EPYC, Intel Xeon).", "BEEF-vdW single points on a crystal at several volumes in VASP, 2 runs (1 atoms): 225 to 242 s each on 16 vCPUs (Intel Xeon).", "r²SCAN+rVV10 single points on a crystal at several volumes in VASP, 2 runs (1 atoms): 82 to 84 s each on 16 vCPUs (AMD EPYC).", "a search with the learned potential PET-MAD, 4 runs (54 atoms): 42 to 61 s each on 16 vCPUs (AMD EPYC).", "rev-vdW-DF2 relaxation of a slab in VASP, with the learned potential PET-MAD choosing the steps, 5 runs (54 atoms): 824 to 1,322 s each on 16 vCPUs (AMD EPYC, Intel Xeon).", "rev-vdW-DF2 single point on a slab in VASP, with Bader's charges by critic2, 4 runs (54 atoms): 780 to 1,159 s each on 16 vCPUs (AMD EPYC, Intel Xeon).", "RPBE, BEEF-vdW and r²SCAN+rVV10 single points on a slab in VASP, 4 runs (54 atoms): 2,144 to 4,233 s each on 16 vCPUs (AMD EPYC).", "rev-vdW-DF2 test for spin in VASP, 4 runs (54 atoms): 2,562 to 7,492 s each on 16 vCPUs (AMD EPYC)."]}